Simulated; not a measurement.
{"material": "amorphous Ba₀.₇Zr₀.₃O₁.₃ on Si", "family": "amorphous insulators on silicon, germanium and other cubic channels", "design": {"channel": "Si", "host": "Ba", "guest": "Zr", "share": 0.3, "nitrogen": 0}, "what": "one cell of amorphous Ba₀.₇Zr₀.₃O₁.₃", "formula": "Ba28Zr12O52", "method": "Quenched from the melt with the learned potential PET-MAD, which also gave the vibrations, and relaxed with its cell in r²SCAN (our DFT code). The gap with vibrations is from one snapshot, so its difference from the gap at rest is noisy. A gap is at Γ. It passes over one filled level for every 20 anions, and up to as many empty ones that are spread over fewer than ten atoms. The optical permittivity is from r²SCAN in VASP.", "check_against_measurements": {"summary": "This method failed its check, against internal photoemission from one group on 12 channels and photoemission from seven groups on silicon. Between channels, a change in the insulator's conduction edge over the channel's valence edge was 0.68 eV off (root mean square), where 0.5 was allowed and predicting no change gives 0.70. A change of insulator was 0.69 eV off for electrons, against 0.64, and 0.87 for holes, against 0.92. Without silica, both were about twice as far off as predicting no change. Against internal photoemission, the conduction edges of insulators other than silica lay 0.5 eV too low on silicon, on average, and 0.5 eV too high on germanium. Barriers for holes were 0.7 eV too high on average, and Al₂O₃'s and HfO₂'s on silicon 0.9 to 2.3 eV too high. Nine of the alloy channels weren't compared, SiGe among them. The channel's gap, which the barrier for electrons subtracts, is unchecked, as are the density, the permittivity and the bonds.", "properties": {}}, "caveats": ["By our own rule, a cell is partly crystallised if its cations' strongest Bragg peak is over half a perfect crystal's. Glassy ones have 0.15 to 0.4 of it, and some lie between.", "The hybrid's gaps of these glasses can miss those of real films by about 2 eV either way. Silica's is 9.9 eV against a measured 8.9 (Afanas'ev and Stesmans, 2000)."], "quench_ps": 14.4, "partly_crystallised": false, "density_g_cm3": 5.071, "optical_permittivity_zz": 3.494, "gap_ev": {"r2scan": 3.03, "hse06": 3.928, "dielectric_dependent_pbe0": 4.948, "dielectric_dependent_pbe0_with_vibrations": 4.693}, "cations": {"Ba": {"anions_around": 5.429, "median_bond_angstrom": 2.691}, "Zr": {"anions_around": 5.083, "median_bond_angstrom": 2.034}}, "largest_force_left_ev_angstrom": 0.054, "structure_from_learned_potential": {"lattice_angstrom": [[12.415, 0.0, 0.0], [0.0, 12.415, 0.0], [0.0, 0.0, 12.415]], "sites_fractional": [["Zr", 0.8715, 0.1655, 0.9668], ["Ba", 0.6378, 0.1849, 0.808], ["Zr", 0.0712, 0.1822, 0.7629], ["O", 0.3746, 0.115, 0.4275], ["Ba", 0.1706, 0.5566, 0.2892], ["Zr", 0.5395, 0.4057, 0.6208], ["O", 0.8989, 0.689, 0.189], ["O", 0.7802, 0.8626, 0.2839], ["Ba", 0.3539, 0.332, 0.3299], ["Zr", 0.9013, 0.9701, 0.7444], ["Ba", 0.5108, 0.9157, 0.7101], ["Ba", 0.427, 0.8469, 0.9938], ["O", 0.3418, 0.2178, 0.1224], ["O", 0.4839, 0.4345, 0.1188], ["Zr", 0.6641, 0.6938, 0.9138], ["Ba", 0.9503, 0.7554, 0.3718], ["O", 0.3546, 0.8347, 0.2007], ["Ba", 0.0702, 0.6831, 0.674], ["O", 0.9541, 0.0969, 0.6621], ["O", 0.4856, 0.2563, 0.9558], ["O", 0.0441, 0.3363, 0.7423], ["O", 0.8321, 0.8839, 0.6303], ["Ba", 0.0017, 0.2717, 0.2869], ["Zr", 0.4559, 0.1202, 0.0421], ["O", 0.1947, 0.1259, 0.6791], ["Ba", 0.103, 0.4187, 0.9325], ["Ba", 0.3661, 0.5933, 0.8006], ["O", 0.486, 0.4182, 0.7694], ["O", 0.6275, 0.8212, 0.0569], ["Zr", 0.7547, 0.7598, 0.1599], ["O", 0.851, 0.1236, 0.3412], ["Ba", 0.5996, 0.4341, 0.9335], ["Ba", 0.349, 0.2506, 0.7802], ["O", 0.3838, 0.5465, 0.346], ["Ba", 0.6249, 0.5098, 0.3769], ["O", 0.1697, 0.2921, 0.4059], ["O", 0.0131, 0.8638, 0.7899], ["Ba", 0.1508, 0.4146, 0.5757], ["O", 0.3345, 0.0329, 0.9839], ["O", 0.7775, 0.6454, 0.0135], ["O", 0.763, 0.0887, 0.061], ["O", 0.6082, 0.1001, 0.4294], ["Zr", 0.492, 0.1784, 0.5154], ["Ba", 0.6997, 0.7026, 0.6183], ["O", 0.4028, 0.3124, 0.5833], ["O", 0.9925, 0.0902, 0.8818], ["O", 0.1385, 0.0048, 0.2599], ["O", 0.2313, 0.4198, 0.1416], ["O", 0.8042, 0.2971, 0.9077], ["Ba", 0.8582, 0.4427, 0.7507], ["O", 0.3533, 0.8181, 0.8], ["Ba", 0.7897, 0.2443, 0.512], ["Ba", 0.9803, 0.7425, 0.9753], ["O", 0.9281, 0.3909, 0.5465], ["O", 0.1711, 0.2232, 0.8878], ["O", 0.3038, 0.4302, 0.9161], ["O", 0.9652, 0.2112, 0.088], ["O", 0.5295, 0.0786, 0.1764], ["O", 0.0156, 0.5812, 0.8352], ["Ba", 0.1769, 0.1017, 0.4699], ["Ba", 0.1632, 0.1242, 0.0639], ["O", 0.0399, 0.5883, 0.4753], ["O", 0.1475, 0.8718, 0.0434], ["Ba", 0.9162, 0.9994, 0.1956], ["Ba", 0.7347, 0.95, 0.4627], ["Ba", 0.8321, 0.5, 0.1541], ["Ba", 0.4735, 0.9596, 0.3271], ["O", 0.5183, 0.6381, 0.953], ["Ba", 0.3847, 0.6699, 0.5038], ["O", 0.9861, 0.4728, 0.2831], ["O", 0.8022, 0.6118, 0.4601], ["O", 0.7858, 0.0375, 0.8488], ["Ba", 0.681, 0.1956, 0.2523], ["O", 0.6648, 0.6352, 0.2161], ["O", 0.5717, 0.3185, 0.461], ["Zr", 0.1965, 0.8686, 0.1948], ["O", 0.2487, 0.5919, 0.634], ["O", 0.6993, 0.5921, 0.7962], ["O", 0.5593, 0.0247, 0.9413], ["Zr", 0.9093, 0.495, 0.4301], ["O", 0.7936, 0.3898, 0.3463], ["Ba", 0.2017, 0.943, 0.8383], ["O", 0.5098, 0.117, 0.6628], ["O", 0.5448, 0.5568, 0.5684], ["Ba", 0.4655, 0.6313, 0.171], ["O", 0.5561, 0.8346, 0.5283], ["O", 0.1273, 0.7533, 0.2743], ["Zr", 0.3547, 0.3678, 0.0556], ["O", 0.6809, 0.3397, 0.6679], ["O", 0.6734, 0.8389, 0.8408], ["Zr", 0.7045, 0.95, 0.9724], ["O", 0.8333, 0.8737, 0.0456]]}, "structure_after_r2scan": {"lattice_angstrom": [[12.344, 0.035, -0.083], [0.035, 12.703, -0.562], [-0.083, -0.562, 12.079]], "sites_fractional": [["Zr", 0.8782, 0.1528, 0.9651], ["Ba", 0.642, 0.1801, 0.8139], ["Zr", 0.0707, 0.1688, 0.7579], ["O", 0.3929, 0.0905, 0.4221], ["Ba", 0.162, 0.5641, 0.2837], ["Zr", 0.5262, 0.4116, 0.6108], ["O", 0.8953, 0.7014, 0.1846], ["O", 0.7753, 0.882, 0.2895], ["Ba", 0.3505, 0.3445, 0.3466], ["Zr", 0.9078, 0.9536, 0.7452], ["Ba", 0.4943, 0.9228, 0.7101], ["Ba", 0.4243, 0.8499, 0.9991], ["O", 0.3922, 0.2274, 0.1544], ["O", 0.505, 0.4462, 0.1235], ["Zr", 0.6578, 0.6976, 0.9032], ["Ba", 0.9453, 0.7645, 0.3813], ["O", 0.3635, 0.8354, 0.2115], ["Ba", 0.051, 0.6703, 0.6733], ["O", 0.9545, 0.0689, 0.6518], ["O", 0.4802, 0.2506, 0.9537], ["O", 0.0367, 0.3173, 0.7424], ["O", 0.8506, 0.8602, 0.6158], ["Ba", 0.9883, 0.2803, 0.2882], ["Zr", 0.4663, 0.1139, 0.0469], ["O", 0.1952, 0.1275, 0.6661], ["Ba", 0.1136, 0.404, 0.9504], ["Ba", 0.3253, 0.6055, 0.821], ["O", 0.4493, 0.452, 0.7494], ["O", 0.627, 0.8272, 0.0504], ["Zr", 0.7515, 0.7729, 0.1587], ["O", 0.8594, 0.1363, 0.3505], ["Ba", 0.578, 0.4493, 0.9023], ["Ba", 0.3444, 0.2553, 0.7723], ["O", 0.3707, 0.5525, 0.3376], ["Ba", 0.6137, 0.5035, 0.353], ["O", 0.1628, 0.2858, 0.4043], ["O", 0.0139, 0.8486, 0.7959], ["Ba", 0.1389, 0.4062, 0.5857], ["O", 0.332, 0.0359, 0.0111], ["O", 0.7714, 0.6471, 0.003], ["O", 0.7633, 0.0915, 0.0594], ["O", 0.6298, 0.1005, 0.4484], ["Zr", 0.4958, 0.1736, 0.5154], ["Ba", 0.6904, 0.7118, 0.6028], ["O", 0.3955, 0.3068, 0.5684], ["O", 0.996, 0.0723, 0.8702], ["O", 0.1407, 0.0077, 0.2431], ["O", 0.2364, 0.3845, 0.1437], ["O", 0.8218, 0.2852, 0.9136], ["Ba", 0.862, 0.4483, 0.7759], ["O", 0.346, 0.8215, 0.7977], ["Ba", 0.7801, 0.2798, 0.5171], ["Ba", 0.9819, 0.7336, 0.9815], ["O", 0.9188, 0.4329, 0.562], ["O", 0.1699, 0.2116, 0.8933], ["O", 0.3174, 0.4263, 0.9337], ["O", 0.9758, 0.1865, 0.0939], ["O", 0.5479, 0.0482, 0.1627], ["O", 0.0252, 0.5656, 0.8493], ["Ba", 0.1918, 0.0988, 0.4534], ["Ba", 0.1886, 0.1603, 0.1027], ["O", 0.0358, 0.6019, 0.461], ["O", 0.1745, 0.8284, 0.0375], ["Ba", 0.9242, 0.0034, 0.1915], ["Ba", 0.7966, 0.9984, 0.4777], ["Ba", 0.8149, 0.5155, 0.1463], ["Ba", 0.5177, 0.9302, 0.338], ["O", 0.5112, 0.6448, 0.9434], ["Ba", 0.3766, 0.6692, 0.5172], ["O", 0.9755, 0.4775, 0.2665], ["O", 0.7959, 0.6196, 0.4322], ["O", 0.7868, 0.0266, 0.845], ["Ba", 0.6754, 0.1852, 0.2587], ["O", 0.6573, 0.66, 0.2158], ["O", 0.5708, 0.3154, 0.4525], ["Zr", 0.2057, 0.8649, 0.1969], ["O", 0.2318, 0.585, 0.6376], ["O", 0.695, 0.5936, 0.7787], ["O", 0.5574, 0.0234, 0.9238], ["Zr", 0.9038, 0.5074, 0.4228], ["O", 0.7928, 0.39, 0.3495], ["Ba", 0.1922, 0.9421, 0.8616], ["O", 0.4989, 0.1248, 0.6675], ["O", 0.5447, 0.5478, 0.5453], ["Ba", 0.4592, 0.6411, 0.1699], ["O", 0.5285, 0.8186, 0.5266], ["O", 0.1321, 0.7662, 0.2839], ["Zr", 0.3813, 0.3612, 0.0651], ["O", 0.653, 0.3454, 0.6877], ["O", 0.6699, 0.8347, 0.8299], ["Zr", 0.7009, 0.95, 0.9703], ["O", 0.832, 0.8762, 0.042]]}, "run_times": ["r²SCAN and HSE06 on the channel's crystal in our DFT code (8 atoms): 26 s on 16 vCPUs (Intel Xeon).", "melt, quench and vibrations of the glass with PET-MAD, 6 runs (92 atoms): 1,248 to 2,220 s each on 4 vCPUs (AMD EPYC, Intel Xeon).", "r²SCAN relaxation of the glass in our DFT code, 6 runs (92 atoms): 288 to 543 s each on 16 vCPUs (AMD EPYC, Intel Xeon).", "levels of the glass in our DFT code, once with HSE06 and twice with dielectric-dependent PBE0, 6 runs (92 atoms): 293 to 688 s each on 16 vCPUs (AMD EPYC, Intel Xeon).", "melt and quench of the insulator on the channel with PET-MAD, 10 runs (205 atoms): 508 to 1,392 s each on 16 vCPUs (AMD EPYC, Intel Xeon).", "r²SCAN relaxation of the stack in our DFT code, 10 runs (205 atoms): 138 to 370 s each on 16 vCPUs (AMD EPYC, Intel Xeon)."]}